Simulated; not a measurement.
{"material": "amorphous SiO₂/largely crystalline HfO₂ with an oxide layer of 50% Be and 50% P, at 3.6×10¹⁴ cations/cm²", "family": "thinner and thicker dipole layers between amorphous silica and largely crystalline hafnia", "design": {"dopant": "P", "codopant": "Be", "share": 50, "cations": 4}, "added_cations_1e14_per_cm2": {"Be": 1.81, "P": 1.81}, "method": "Learned potentials made this structure. NEP89 quenched the two films, and PET-MAD relaxed them, and then, with every mass set to 25 u, melted the middle of the stack at 5000 K, held it at 3200 K for 4.5 ps, cooled it to 1400 K in 9 ps and then to 100 K, and relaxed it. r²SCAN at 500 eV (PAW, Γ point, dipole correction) then relaxed it for up to 12 steps, towards 0.12 eV/Å. Atoms tagged 0 stayed where the potentials put them, and those tagged 2 moved as one body. The undoped stacks' and crystalline oxides' values were calculated beforehand in the DFT code, with the same PAW files. A threshold shift is the vacuum step of a blank, which is the same stack with a layer of HfO₂, less this stack's. In trials with P alone, at eight cations a cell, no chain of bonds joined the silica to the hafnia in 3 of 16 cells. The shift of such a cell is that of two separate faces with the oxide between them, and not of a bonded gate stack. The blank's layer has as many cations as this one. What HSE06 adds to the blank is taken from a blank with eight. No cell was tested for whether bonds still join the silica to the hafnia.", "check_against_measurements": "At this dose the method failed its check. With La, Al and Y, mean shifts from the blank were 0.165 V off, where predicting no shift gives 0.166, though the three came out in the measured order. From the stack with no layer, which wasn't the check's zero, they were 0.05 V off. The measured values were interpolated or scaled from other doses, and the other elements and quantities are unchecked at this one. No measured shift was compared for Be. No measured shift was compared for P.", "limits": "There is no silicon channel, gate metal or fixed charge, and the layer was put at the interface by hand. The potentials have no explicit long-range electrostatics. PET-MAD's energies favour large dipoles more than r²SCAN's do, so it probably exaggerates differences between layers. The slab's free faces can set its gap. The melt's height is fixed by an assumed volume for each oxide, which the added thickness mostly repeats.", "note": "This is one small glass. Its step scatters from glass to glass by 0.6 to 1.2 V, depending on the layer, so only the mean of many is a prediction. A state's shares are as the DFT code divides it among the atoms, and another division would give other shares.", "zero_of_the_shifts": "The blank only adds HfO₂ to HfO₂, which should shift nothing, yet its vacuum step lies 0.21 ± 0.05 V from that of the stack with no layer, for an unknown cause. So the zero of these shifts is unsure by about that much, and those from the blank were mostly more negative than the measured ones. This layer's mean shift is negative from the blank and positive from the stack with no layer, so the calculation doesn't show which way it moves a threshold.", "threshold_shift_of_all_cells_V": {"mean": -0.17, "standard_error": 0.089, "cells": 127, "mean_from_the_stack_with_no_layer": 0.041}, "r2SCAN": {"vacuum_step_hafnia_less_silica_eV": -1.393, "slab_gap_eV": 4.106, "highest_filled_state_shares": {"O": 0.95, "Si": 0.0, "Hf": 0.05, "P": 0.0, "Be": 0.0}, "lowest_empty_state_shares": {"O": 0.47, "Si": 0.0, "Hf": 0.53, "P": 0.0, "Be": 0.0}, "threshold_shift_V": 0.311, "largest_force_left_eV_per_angstrom": 0.064, "dopants": {"Be": {"effective_coordination_number": 2.9, "oxygen_bond_angstrom": 1.552, "share_of_its_oxygens_on_Si": 0.5, "share_of_its_oxygens_on_Hf": 0.67}, "P": {"effective_coordination_number": 3.94, "oxygen_bond_angstrom": 1.535, "share_of_its_oxygens_on_Si": 0.25, "share_of_its_oxygens_on_Hf": 0.75}}, "Si_O_Si_bridges": 44, "oxygens_on_one_Si": 8, "O_O_bonds": 0}, "structure_from_the_learned_potentials": {"cell_angstrom": [10.5, 10.5, 28.0], "elements": "O O Si Si Si Si O Si O O O Si O O O O O O O O Si Si Si Si O O O O O O O Si O O O O O O Si O Si O O O Si Si Si Si O O Si Si Si O O O Si O O O O O O Si Si Si O O O O O O Hf O O O Hf O Hf O O Hf Hf O Hf O O O O Hf O Hf Hf O O O O O O O O O O O O O O O O Hf O O Hf Hf O Hf O O O O Hf Hf Hf O Hf Hf Hf Hf O O O O O O Hf O O O O Hf Hf O O Hf P P O Be Be O O O O O O", "tags": "01000011111001110101001001000010001001101101101111101111101100010011000011211122222122212221112211222121211111121222211212121221121122211211212111111111111", "positions_angstrom": [[1.488, 1.186, 7.14], [3.477, 1.301, 10.231], [5.208, 3.607, 6.484], [2.001, 6.512, 8.705], [0.108, 1.765, 7.835], [2.524, 10.424, 6.914], [9.937, 3.815, 12.052], [9.12, 2.619, 12.784], [3.088, 3.333, 11.743], [6.191, 9.138, 13.002], [7.594, 2.718, 12.255], [10.142, 4.735, 8.135], [2.964, 9.984, 8.433], [9.812, 9.687, 10.52], [4.955, 9.818, 10.488], [8.544, 9.753, 14.44], [0.076, 7.246, 5.341], [8.752, 8.057, 16.685], [6.92, 10.474, 6.353], [6.966, 9.486, 17.804], [5.449, 0.636, 6.687], [6.545, 5.991, 6.626], [3.979, 4.69, 11.66], [3.738, 6.014, 6.349], [5.057, 3.62, 8.101], [6.564, 3.727, 10.093], [7.717, 6.801, 5.87], [5.443, 2.107, 6.008], [2.614, 6.814, 5.517], [1.752, 9.341, 5.983], [2.354, 7.194, 10.113], [5.653, 4.68, 9.164], [9.348, 0.839, 7.326], [1.266, 7.563, 7.709], [7.25, 8.591, 10.824], [9.539, 5.99, 7.314], [3.376, 6.123, 7.934], [4.76, 7.527, 11.451], [9.327, 5.077, 11.203], [9.103, 8.836, 6.456], [5.758, 8.78, 11.452], [0.081, 1.631, 9.484], [10.342, 3.314, 7.354], [9.907, 1.323, 12.169], [6.785, 3.987, 11.673], [9.23, 7.217, 6.27], [3.418, 1.754, 11.784], [7.361, 8.719, 14.054], [4.429, 5.119, 10.144], [9.34, 4.721, 9.6], [9.71, 0.843, 10.63], [4.172, 0.146, 9.312], [3.113, 7.371, 11.555], [7.779, 5.256, 11.685], [9.969, 6.405, 11.905], [9.664, 5.271, 14.328], [9.548, 6.652, 13.495], [7.96, 9.428, 8.55], [2.412, 0.906, 12.751], [8.078, 0.786, 10.34], [6.523, 4.466, 6.058], [3.907, 4.44, 5.921], [3.986, 0.092, 6.167], [8.2, 9.654, 10.094], [1.427, 7.761, 6.092], [8.323, 10.082, 7.124], [5.397, 4.373, 12.417], [2.504, 8.614, 12.33], [5.176, 6.732, 6.159], [1.083, 5.178, 8.745], [6.45, 5.825, 8.277], [5.37, 0.556, 8.306], [5.351, 10.446, 16.719], [5.189, 0.37, 14.713], [7.496, 4.287, 20.837], [6.524, 8.584, 15.574], [4.067, 6.877, 18.371], [9.293, 5.733, 18.985], [7.497, 8.068, 22.216], [0.502, 6.822, 20.634], [3.997, 4.293, 20.846], [5.747, 5.404, 21.12], [3.995, 8.071, 22.222], [2.345, 7.914, 18.838], [5.747, 0.16, 21.128], [0.497, 4.292, 20.846], [9.246, 1.522, 22.609], [5.579, 1.01, 18.544], [2.246, 1.527, 22.616], [3.996, 2.823, 22.24], [5.747, 1.524, 22.606], [0.659, 6.68, 18.429], [7.768, 1.458, 18.241], [1.263, 3.044, 15.696], [2.247, 9.219, 22.653], [2.247, 3.972, 22.659], [8.982, 2.514, 14.445], [3.34, 0.454, 16.458], [9.243, 3.968, 22.658], [0.5, 9.546, 20.836], [3.989, 1.574, 20.653], [0.537, 5.283, 16.944], [2.245, 6.777, 22.6], [3.494, 5.936, 16.81], [7.495, 1.57, 20.651], [1.281, 10.057, 14.371], [4.913, 1.57, 12.522], [6.841, 3.249, 18.525], [3.06, 5.88, 12.255], [7.476, 5.221, 18.271], [7.206, 1.146, 16.349], [3.985, 6.822, 20.636], [2.294, 9.486, 17.562], [0.499, 8.069, 22.221], [5.749, 9.215, 22.648], [2.247, 0.165, 21.134], [7.497, 9.542, 20.83], [8.046, 4.719, 16.526], [2.045, 0.214, 19.036], [3.995, 9.546, 20.836], [9.778, 4.057, 15.856], [0.496, 2.822, 22.241], [4.869, 2.944, 18.948], [9.248, 6.772, 22.588], [0.482, 1.52, 18.446], [9.247, 5.403, 21.12], [2.246, 5.409, 21.125], [2.368, 4.252, 17.121], [4.304, 8.791, 17.453], [5.75, 3.969, 22.659], [0.751, 8.22, 16.994], [1.777, 2.959, 18.5], [5.745, 6.775, 22.587], [0.498, 1.574, 20.654], [7.497, 2.82, 22.237], [2.274, 5.472, 18.97], [9.282, 0.395, 19.03], [9.245, 9.213, 22.646], [9.404, 2.548, 17.536], [10.25, 9.158, 15.413], [9.248, 0.159, 21.129], [5.445, 5.252, 19.015], [7.495, 6.816, 20.632], [2.093, 1.294, 15.111], [7.288, 8.255, 16.957], [5.059, 1.76, 14.079], [6.597, 7.034, 17.593], [2.01, 9.86, 12.978], [7.545, 2.001, 15.099], [0.048, 7.714, 14.172], [8.024, 7.299, 13.652], [6.28, 2.573, 14.431], [3.754, 2.411, 14.554], [0.756, 0.372, 16.689], [4.124, 3.222, 17.28]]}, "structure_after_r2SCAN": {"cell_angstrom": [10.5, 10.5, 28.0], "elements": "O O Si Si Si Si O Si O O O Si O O O O O O O O Si Si Si Si O O O O O O O Si O O O O O O Si O Si O O O Si Si Si Si O O Si Si Si O O O Si O O O O O O Si Si Si O O O O O O Hf O O O Hf O Hf O O Hf Hf O Hf O O O O Hf O Hf Hf O O O O O O O O O O O O O O O O Hf O O Hf Hf O Hf O O O O Hf Hf Hf O Hf Hf Hf Hf O O O O O O Hf O O O O Hf Hf O O Hf P P O Be Be O O O O O O", "tags": "01000011111001110101001001000010001001101101101111101111101100010011000011211122222122212221112211222121211111121222211212121221121122211211212111111111111", "positions_angstrom": [[1.488, 1.186, 7.14], [3.511, 1.367, 10.154], [5.208, 3.607, 6.484], [2.001, 6.512, 8.705], [0.108, 1.765, 7.835], [2.524, 10.424, 6.914], [9.997, 3.859, 11.97], [9.182, 2.665, 12.696], [3.095, 3.4, 11.687], [6.171, 9.217, 12.921], [7.655, 2.736, 12.18], [10.142, 4.735, 8.135], [2.964, 9.984, 8.433], [9.853, 9.674, 10.495], [4.942, 9.829, 10.48], [8.564, 9.88, 14.25], [0.076, 7.246, 5.341], [8.782, 8.197, 16.519], [6.92, 10.474, 6.353], [6.995, 9.602, 17.672], [5.449, 0.636, 6.687], [6.545, 5.991, 6.626], [4.007, 4.741, 11.651], [3.738, 6.014, 6.349], [5.057, 3.62, 8.101], [6.572, 3.735, 10.083], [7.717, 6.801, 5.87], [5.443, 2.107, 6.008], [2.614, 6.814, 5.517], [1.752, 9.341, 5.983], [2.364, 7.188, 10.11], [5.653, 4.68, 9.164], [9.348, 0.839, 7.326], [1.266, 7.563, 7.709], [7.274, 8.584, 10.796], [9.539, 5.99, 7.314], [3.376, 6.123, 7.934], [4.811, 7.51, 11.373], [9.34, 5.113, 11.144], [9.103, 8.836, 6.456], [5.773, 8.786, 11.396], [0.106, 1.629, 9.476], [10.342, 3.314, 7.354], [9.978, 1.354, 12.131], [6.812, 4.01, 11.653], [9.23, 7.217, 6.27], [3.475, 1.836, 11.693], [7.382, 8.829, 13.925], [4.436, 5.146, 10.129], [9.308, 4.716, 9.561], [9.75, 0.828, 10.614], [4.172, 0.146, 9.312], [3.165, 7.391, 11.52], [7.807, 5.276, 11.672], [9.969, 6.485, 11.755], [9.699, 5.396, 14.154], [9.559, 6.775, 13.34], [7.96, 9.428, 8.55], [2.492, 0.964, 12.655], [8.116, 0.771, 10.351], [6.523, 4.466, 6.058], [3.907, 4.44, 5.921], [3.986, 0.092, 6.167], [8.238, 9.644, 10.084], [1.427, 7.761, 6.092], [8.323, 10.082, 7.124], [5.427, 4.42, 12.394], [2.608, 8.672, 12.26], [5.176, 6.732, 6.159], [1.083, 5.178, 8.745], [6.45, 5.825, 8.277], [5.37, 0.556, 8.306], [5.392, 10.576, 16.56], [5.255, 0.505, 14.561], [7.559, 4.44, 20.576], [6.557, 8.727, 15.433], [4.126, 7.006, 18.108], [9.356, 5.848, 18.734], [7.56, 8.221, 21.955], [0.565, 6.974, 20.374], [4.06, 4.446, 20.586], [5.81, 5.557, 20.859], [4.058, 8.224, 21.961], [2.399, 8.05, 18.592], [5.81, 0.313, 20.868], [0.56, 4.445, 20.585], [9.31, 1.675, 22.348], [5.637, 1.156, 18.348], [2.309, 1.68, 22.355], [4.06, 2.976, 21.979], [5.81, 1.677, 22.345], [0.712, 6.817, 18.184], [7.833, 1.608, 18.048], [1.319, 3.175, 15.469], [2.31, 9.372, 22.392], [2.31, 4.125, 22.398], [9.042, 2.6, 14.347], [3.391, 0.606, 16.273], [9.306, 4.12, 22.397], [0.563, 9.699, 20.575], [4.052, 1.727, 20.392], [0.612, 5.426, 16.706], [2.308, 6.93, 22.339], [3.559, 6.086, 16.541], [7.558, 1.722, 20.39], [1.372, 10.114, 14.246], [4.99, 1.691, 12.389], [6.89, 3.393, 18.28], [3.107, 5.929, 12.271], [7.524, 5.348, 18.041], [7.282, 1.232, 16.176], [4.048, 6.975, 20.375], [2.337, 9.609, 17.322], [0.562, 8.222, 21.96], [5.812, 9.368, 22.387], [2.31, 0.318, 20.873], [7.56, 9.695, 20.569], [8.095, 4.873, 16.303], [2.093, 0.352, 18.785], [4.058, 9.7, 20.576], [9.838, 4.192, 15.683], [0.56, 2.975, 21.98], [4.914, 3.11, 18.705], [9.311, 6.925, 22.327], [0.558, 1.687, 18.214], [9.31, 5.556, 20.859], [2.309, 5.562, 20.864], [2.444, 4.398, 16.853], [4.345, 8.921, 17.222], [5.813, 4.122, 22.398], [0.778, 8.355, 16.776], [1.885, 3.105, 18.251], [5.808, 6.928, 22.326], [0.562, 1.727, 20.393], [7.56, 2.973, 21.976], [2.348, 5.619, 18.706], [9.366, 0.54, 18.784], [9.308, 9.366, 22.385], [9.462, 2.727, 17.351], [10.274, 9.3, 15.231], [9.311, 0.312, 20.868], [5.479, 5.372, 18.765], [7.558, 6.969, 20.372], [2.141, 1.41, 14.918], [7.322, 8.393, 16.805], [5.118, 1.898, 13.947], [6.623, 7.158, 17.397], [2.113, 9.917, 12.888], [7.598, 2.116, 14.958], [0.055, 7.856, 13.986], [8.037, 7.409, 13.516], [6.326, 2.717, 14.326], [3.805, 2.544, 14.391], [0.786, 0.526, 16.465], [4.208, 3.38, 17.026]]}, "run_times": ["melt and quench of 2 cells with the learned potential PET-MAD, 64 runs (155 atoms): 3,953 to 5,178 s each on 4 vCPUs (AMD EPYC).", "r²SCAN relaxation, 128 runs (155 atoms): 99 to 904 s each on 16 vCPUs (AMD EPYC, Intel Xeon).", "HSE06 single point, 3 runs (155 atoms): 358 to 512 s each on 16 vCPUs (AMD EPYC)."]}